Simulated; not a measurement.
{"formula": "C18H20N2O4S2", "space_group": "P-1", "property": "band gap", "method": {"name": "HSE06, without phonons or spin–orbit coupling, but for the values that name the coupling", "program": "dft", "known_error": ""}, "notes": ["HSE06's band edges were sought on its k-mesh, at points where the ground state's bands lie at or near their edges, and where its own levels pointed to a narrower gap. So a place that symmetry doesn't fix is usually taken from those bands, and is only rough.", "Coordinates of k are in the reciprocal axes of the conventional cell."], "values": {"band_gap_eV": 3.94, "gap_type": "indirect", "valence_top_at": "zone-boundary point k = (0.5, 0, 0.5)", "conduction_bottom_at": "zone-boundary point k = (0, 0.5, −0.5)", "least_direct_gap_eV": 4.12, "least_direct_gap_at": "near k = (0.19, 0.24, 0.31)", "band_gap_with_spin_orbit_eV": 3.94}, "structure": {"cell": {"a": 6.837, "b": 7.888, "c": 8.526, "alpha": 90.67, "beta": 68.83, "gamma": 88.21}, "sites": [["C", "2i", 0.0276, 0.066, 0.1738], ["C", "2i", 0.0696, 0.18, 0.6568], ["C", "2i", 0.116, 0.057, 0.7555], ["C", "2i", 0.1165, 0.8192, 0.3741], ["C", "2i", 0.1711, 0.5016, 0.7315], ["C", "2i", 0.2181, 0.0653, 0.2001], ["C", "2i", 0.2593, 0.943, 0.3024], ["C", "2i", 0.3789, 0.1874, 0.1206], ["C", "2i", 0.4678, 0.5871, 0.0446], ["H", "2i", -0.0036, 0.1619, 0.0952], ["H", "2i", 0.0115, 0.5457, 0.7492], ["H", "2i", 0.1503, 0.7226, 0.4508], ["H", "2i", 0.1819, 0.4475, 0.8456], ["H", "2i", 0.2619, 0.0605, 0.7781], ["H", "2i", 0.2816, 0.6027, 0.6849], ["H", "2i", 0.3241, 0.6358, 0.0276], ["H", "2i", 0.4042, 0.943, 0.3266], ["H", "2i", 0.4321, 0.5718, 0.1793], ["H", "2i", 0.5212, 0.1752, 0.1522], ["O", "2i", 0.2177, 0.405, 0.4244], ["O", "2i", 0.4572, 0.2762, 0.5542], ["N", "2i", 0.3606, 0.2997, 0.0206], ["S", "2i", 0.2495, 0.3415, 0.5721]], "relaxed_in": "r²SCAN+rVV10", "starting_structure": "a measured one from the Crystallography Open Database"}, "ground_state": {"method": "r²SCAN+rVV10", "program": "dft", "energy_above_hull_meV_per_atom": 231, "band_gap_eV": 3.16, "magnetic_order": "none"}, "notes_on_the_results": {"notes": ["Spin–orbit coupling doesn't change the gap in r²SCAN on this structure, and so is taken not to change HSE06's.", "The remaining notes are on the crystal's structure and ground state.", "Its volume ends 7% smaller than in the measured structure from which it began. The calculation leaves out thermal and zero-point expansion."]}, "run_times": {"this_property": ["HSE06 single point with band energies (46 atoms, 18 k-points, bands at 7 k-points): 22 s on 16 vCPUs (AMD EPYC).", "r²SCAN single point, 2 runs (46 atoms): 8 s (24 k-points) and 18 s (120 k-points) on 16 vCPUs.", "r²SCAN single point with band energies, 3 runs (46 atoms, 24 k-points): from 10 s (bands at 45 k-points) to 19 s (bands at 106 k-points) on 16 vCPUs (AMD EPYC), summing to 39 s.", "r²SCAN+SOC single point with band energies (46 atoms, 24 k-points, with a search for the band edges over many further k-points): 20 s on 16 vCPUs (AMD EPYC).", "Together these used 29 vCPU-minutes.", "Of these, the runs added for a study of the band edges with spin–orbit coupling (methods run: r²SCAN, r²SCAN+SOC) used 23 vCPU-minutes.", "A calculation may also rest on runs that weren't added for it."]}}